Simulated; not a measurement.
{"series": "Permittivity and gap: perovskite SrTiO₃ with 4 Ca for Sr in 8 formula units, with its cations in a quasi-random order, as a (001) film clamped to the lattice of an electrode", "what_changes": "the electrode", "about": "These values are gathered from the members' own records, and the series may have further members that aren't given here. A pair of members is compared in the methods that have both. The methods disagree on it if two put it in opposite orders, each by more than any stated margin, and it's otherwise too close to tell if one is within that margin. Signs are counted likewise. A percentage is null where the mean size is within the margin. Agreement between methods doesn't show that they're right.", "quantities": [{"quantity": "1000 over the static permittivity normal to the film", "methods_and_checks": ["DFT in VASP at 0 K, in small ordered cells, from structures that the learned potential PET-MAD proposed. Each functional has its own relaxations. A ferroelectric cell's permittivity is that of one frozen domain. So a dopant or strain that makes it more polar can lower it here, and yet raise it at room temperature, by bringing the Curie point nearer. No such permittivity has a check against measurements. Of the checks against measurements that bear on such cells, r²SCAN+rVV10 passed 2 and missed 4, as the members' records say. It missed the check of changes with doping and alloying. A doped cell is one arrangement in one shape of cell, either of which can decide the sign of a change. Undoped SrTiO₃ is slightly ferroelectric here in r²SCAN+rVV10 and PBEsol, but not in the LDA, so a change that undoes this can raise its permittivity. The real crystal isn't polar even when cold, because of its ions' quantum motion, which is left out here."], "members": [{"member": "LaNiO₃", "note": "As the cell repeats, its added Ca atoms form an endless network of sites under 4 Å apart. Its own record lists a doubt."}, {"member": "SrMoO₃", "note": "As the cell repeats, its added Ca atoms form an endless network of sites under 4 Å apart. Its own record lists a doubt."}, {"member": "SrRuO₃", "note": "As the cell repeats, its added Ca atoms form an endless network of sites under 4 Å apart. Its own record lists a doubt."}, {"member": "SrVO₃", "note": "As the cell repeats, its added Ca atoms form an endless network of sites under 4 Å apart. Its own record lists a doubt."}]}, {"quantity": "1000 over the mean static permittivity", "methods_and_checks": ["DFT in VASP at 0 K, in small ordered cells, from structures that the learned potential PET-MAD proposed. Each functional has its own relaxations. A ferroelectric cell's permittivity is that of one frozen domain. So a dopant or strain that makes it more polar can lower it here, and yet raise it at room temperature, by bringing the Curie point nearer. No such permittivity has a check against measurements. Of the checks against measurements that bear on such cells, r²SCAN+rVV10 passed 2 and missed 4, as the members' records say. It missed the check of changes with doping and alloying. A doped cell is one arrangement in one shape of cell, either of which can decide the sign of a change. Undoped SrTiO₃ is slightly ferroelectric here in r²SCAN+rVV10 and PBEsol, but not in the LDA, so a change that undoes this can raise its permittivity. The real crystal isn't polar even when cold, because of its ions' quantum motion, which is left out here."], "members": [{"member": "LaNiO₃", "note": "As the cell repeats, its added Ca atoms form an endless network of sites under 4 Å apart. Its own record lists a doubt."}, {"member": "SrMoO₃", "note": "As the cell repeats, its added Ca atoms form an endless network of sites under 4 Å apart. Its own record lists a doubt."}, {"member": "SrRuO₃", "note": "As the cell repeats, its added Ca atoms form an endless network of sites under 4 Å apart. Its own record lists a doubt."}, {"member": "SrVO₃", "note": "As the cell repeats, its added Ca atoms form an endless network of sites under 4 Å apart. Its own record lists a doubt."}]}, {"quantity": "the permittivity between fields of ±1 MV/cm normal to the film", "methods_and_checks": ["DFT in VASP at 0 K, in small ordered cells, from structures that the learned potential PET-MAD proposed. Each functional has its own relaxations. Of the checks against measurements that bear on such cells, r²SCAN+rVV10 passed none and missed 1, as the members' records say. A doped cell is one arrangement in one shape of cell, either of which can decide the sign of a change."], "members": [{"member": "LaNiO₃", "note": "As the cell repeats, its added Ca atoms form an endless network of sites under 4 Å apart. Its own record lists a doubt."}, {"member": "SrMoO₃", "note": "As the cell repeats, its added Ca atoms form an endless network of sites under 4 Å apart. Its own record lists a doubt."}, {"member": "SrRuO₃", "note": "As the cell repeats, its added Ca atoms form an endless network of sites under 4 Å apart. Its own record lists a doubt."}, {"member": "SrVO₃", "note": "As the cell repeats, its added Ca atoms form an endless network of sites under 4 Å apart. The field switches it in the LDA. Its own record lists a doubt."}]}, {"quantity": "the gap, in eV", "methods_and_checks": ["DFT in VASP at 0 K, in small ordered cells, from structures that the learned potential PET-MAD proposed. Each functional has its own relaxations, but for the hybrids and any G₀W₀, which are on the r²SCAN+rVV10 structures. Of the checks against measurements that bear on such cells, HSE06 passed 1 and missed none, as the members' records say. A doped cell is one arrangement in one shape of cell, either of which can decide the sign of a change."], "members": [{"member": "LaNiO₃", "note": "As the cell repeats, its added Ca atoms form an endless network of sites under 4 Å apart. Its own record lists a doubt.", "r²SCAN+rVV10": 2.61, "PBEsol": 2.19, "LDA": 2.19, "HSE06": 3.75, "dielectric-dependent hybrid": 3.72}, {"member": "SrMoO₃", "note": "As the cell repeats, its added Ca atoms form an endless network of sites under 4 Å apart. Its own record lists a doubt.", "r²SCAN+rVV10": 2.75, "PBEsol": 2.39, "LDA": 2.31, "HSE06": 3.91, "dielectric-dependent hybrid": 4.0}, {"member": "SrRuO₃", "note": "As the cell repeats, its added Ca atoms form an endless network of sites under 4 Å apart. Its own record lists a doubt.", "r²SCAN+rVV10": 2.53, "PBEsol": 2.19, "LDA": 2.11, "HSE06": 3.68, "dielectric-dependent hybrid": 3.7}, {"member": "SrVO₃", "note": "As the cell repeats, its added Ca atoms form an endless network of sites under 4 Å apart. Its own record lists a doubt.", "r²SCAN+rVV10": 2.58, "PBEsol": 2.18, "LDA": 2.17, "HSE06": 3.73, "dielectric-dependent hybrid": 3.69}], "agreement": {"margin": 0.02, "all methods": {"on_each_member's_sign": {"agree": 4, "disagree": 0}, "on_each_pair's_order": {"agree": 3, "disagree": 0, "too_close_to_tell": 3}}, "PBEsol against r²SCAN+rVV10": {"on_each_member's_sign": {"agree": 4, "disagree": 0}, "on_each_pair's_order": {"agree": 3, "disagree": 0, "too_close_to_tell": 3}, "mean_difference": -0.38, "mean_absolute_difference_as_percent_of_the_mean_size": 14.5, "mean_absolute_difference_in_changes_between_members_as_percent_of_their_mean_size": 40.6}, "LDA against r²SCAN+rVV10": {"on_each_member's_sign": {"agree": 4, "disagree": 0}, "on_each_pair's_order": {"agree": 5, "disagree": 0, "too_close_to_tell": 1}, "mean_difference": -0.422, "mean_absolute_difference_as_percent_of_the_mean_size": 16.1, "mean_absolute_difference_in_changes_between_members_as_percent_of_their_mean_size": 13.0}, "HSE06 against r²SCAN+rVV10": {"on_each_member's_sign": {"agree": 4, "disagree": 0}, "on_each_pair's_order": {"agree": 5, "disagree": 0, "too_close_to_tell": 1}, "mean_difference": 1.15, "mean_absolute_difference_as_percent_of_the_mean_size": 43.9, "mean_absolute_difference_in_changes_between_members_as_percent_of_their_mean_size": 8.7}, "dielectric-dependent hybrid against r²SCAN+rVV10": {"on_each_member's_sign": {"agree": 4, "disagree": 0}, "on_each_pair's_order": {"agree": 4, "disagree": 0, "too_close_to_tell": 2}, "mean_difference": 1.16, "mean_absolute_difference_as_percent_of_the_mean_size": 44.3, "mean_absolute_difference_in_changes_between_members_as_percent_of_their_mean_size": 69.6}}}]}